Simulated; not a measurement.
{"formula": "CuCdF5", "space_group": "P-1", "property": "orbital make-up of the electronic states", "method": {"name": "r²SCAN, with Löwdin's projections of the states", "program": "our DFT code", "known_error": "In our tests on 61 crystals, our DFT code and VASP agreed within 0.05 eV on a centre and 1 point on a share nine times in ten, but another choice of orbitals often changes a share by 10 to 60% of itself, and typically moves a centre by 0.1 eV, or by 0.3 for an early metal's d and 0.7 for a metal's p."}, "notes": ["Our DFT code projects the states on free atoms' orbitals, made orthogonal by Löwdin's method, and our own script averages over energy, so counts and shares are approximate.", "A shell's centre is the mean energy of the middle 80% of its filled states, over all its element's atoms, and its marks are the means around their 10% and 90% points. Its count includes its share of the bonds, so a formally empty shell has one too.", "What a shell has below the lowest energy that is counted, as in the 2s bands of N, O and F, is left out, so its count can be short.", "In our tests against measurement (in arXiv:1505.05245 and arXiv:2007.11150), r²SCAN put the d states of Zn and Cd 1.6 to 3.2 eV too high.", "Energies are from the valence-band top, and states are counted down to −12 eV, or −17 for Cd 4d. A shell may have gaps between its marks, so its centre is a mean and needn't be a level. Weight in a distant band can pull a mark far out, and the centre too.", "The shares of the highest filled and the lowest empty state are means over any states that are degenerate with them. Those within 0.3 eV can differ, since a flatter band nearby can outweigh that state.", "The rest of the states lies in shells that aren't named, such as most elements' outer s, or in no orbital, as between the atoms. Most metals' empty p shells aren't projected on, so their neighbours' counts and shares take in part of that weight.", "The remaining notes are on the crystal's structure and ground state.", "r²SCAN can choose the wrong magnetic order, or give one to a crystal that really has none."], "caution": "The crystal's structure or ground state is in some doubt; see the notes after the results.", "structure": {"cell": {"a": 5.342, "b": 5.387, "c": 7.428, "alpha": 69.84, "beta": 69.48, "gamma": 71.9}, "sites": [["Cu", "1a", 0, 0, 0], ["Cu", "1b", 0, 0, 0.5], ["Cd", "2i", 0.4566, 0.5416, 0.2495], ["F", "2i", 0.0763, 0.9466, 0.2439], ["F", "2i", 0.2441, 0.6575, 0.9969], ["F", "2i", 0.264, 0.676, 0.5451], ["F", "2i", 0.2692, 0.1992, 0.3988], ["F", "2i", 0.2993, 0.1582, 0.8651]], "relaxed_in": "r²SCAN", "starting_structure": "a calculated one, made by putting other elements into a structure from the Materials Project or the Crystallography Open Database and relaxing it with the learned potential PET-OMat"}, "values": {"filled_shells": {"Cu 3d": {"electrons_per_atom": 8.7, "centre_eV": -3.64, "lower_mark_eV": -6.0, "upper_mark_eV": -1.2}, "Cd 4d": {"electrons_per_atom": 9.9, "centre_eV": -5.19, "lower_mark_eV": -6.1, "upper_mark_eV": -2.8}, "F 2p": {"electrons_per_atom": 5.7, "centre_eV": -2.44, "lower_mark_eV": -5.4, "upper_mark_eV": -0.8}}, "shares_within_0.3_eV_of_the_valence_band_top_percent": {"F 2p": 67, "Cu 3d": 22, "Cd 4d": 8, "the rest": 2}, "shares_within_0.3_eV_of_the_conduction_band_bottom_percent": {"Cu 3d": 60, "F 2p": 37, "the rest": 3}, "shares_of_the_highest_filled_state_percent": {"F 2p": 67, "Cu 3d": 21, "Cd 4d": 9, "the rest": 2}, "shares_of_the_lowest_empty_state_percent": {"Cu 3d": 63, "F 2p": 33, "the rest": 4}}, "ground_state": {"method": "r²SCAN", "program": "our DFT code", "energy_above_hull_meV_per_atom": 18, "magnetic_order": "antiferromagnetic"}, "notes_on_the_results": {"notes": ["The remaining notes are on the crystal's structure and ground state.", "The crystal's relaxation began in space group C2/c with 14 atoms in the primitive cell, and didn't keep that symmetry.", "Without a U, the gap in r²SCAN of a compound with moments on an open d shell can be several times too narrow."]}, "run_times": {"this_property": ["Our DFT code, r²SCAN single point with density of states (28 atoms, 60 k-points, 648-point k-mesh for the density of states, spin-polarised): 16 min on 16 vCPUs (AMD EPYC)."]}}